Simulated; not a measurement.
{"property": "core-level binding energies and their shifts (XPS)", "surface": "bare GaN(10-10)", "species": "AlEt3 (triethylaluminium), after a reaction on the surface. It is split into C2H5Al (bonded to the surface's Ga and N) and 2 × C2H5 (bonded to the surface's Ga). Within the adsorbate 2 Al–C bonds opened.", "structure_from": "r²SCAN+rVV10 in our DFT code relaxed it, after a search with a learned potential. That search was for the whole adsorbate and met this product on the way, so other products may lie lower, and the barrier to it wasn't calculated. In that functional it lies at -3.83 eV from the clean slab and the free adsorbate.", "series": ["Core levels of the products of the adsorption of compounds of Al on bare GaN(10-10), changing the ligands", "Core levels of the products of the adsorption of AlEt3 on the bare nonpolar faces of hexagonal semiconductors, changing the compound"], "slab": "The slab was cut from the bulk crystal, with 4 bilayers and a bare, relaxed back. The lowest 2 are held. Here its cell has 48 Ga, 48 N, Al, 6 C and 15 H in all, on 0.99 nm², which makes 1.01 of the added species per nm².", "definition": "A binding energy is the energy that takes one electron out of that atom's core shell, with the other electrons relaxed and the nuclei held, as in the main line of an X-ray photoelectron spectrum (XPS). It counts from the clean face's vacuum level, with the substrate's own lines held where they are on the clean face, as spectra are aligned in practice. A measured spectrum counts from the sample's Fermi level, and so lies several eV lower, so it's the distances between the lines here, the substrate's included, that compare with one. A shift is this line less the other, so that a positive one is a higher binding energy. Its initial-state part is the change in the depth of the shell's Kohn–Sham level without a hole, and its final-state part is the rest, which is negative where the hole is better screened. Satellites, multiplets and vibrations are left out.", "method": "Plane-wave PAW DFT in VASP 6.6.1, in r²SCAN, HSE06 and PBEsol, all on that one structure, with a cutoff of 450 eV, real-space projectors, Gaussian smearing of 0.05 eV, the Γ point, and the Coulomb kernel cut off across the vacuum. The PAW files are Ga_d, N_GW, Al_GW, C and H. Each energy is the difference of two self-consistent total energies, with and without the hole (ΔSCF). The hole is spherical and has no spin, and the rest of the core is frozen. The runs have no spin. The electron leaves the slab. Our own classical correction turns the thin slab, with a hole in every cell, into a thick solid with one hole. It treats the hole as a charge in a layered dielectric (after Komsa and Pasquarello, Phys. Rev. Lett. 110, 095505, 2013), whose permittivity is the slab's own answer to a field in r²SCAN. With a hole the bands' fillings are held, with few or no empty bands, so VASP's warnings of too few bands and of their order are expected. The energy is minimised until a step gains under 3 meV, or for at most 16 steps (twice, if those still gain over 30), in PBEsol from the ground state's orbitals, and then in each other functional from the last one's. That aims at the state which grows out of the ground state, though where the hole pulls an empty level down, electrons can drift into it. Charges are Bader's, from critic2, and count the hole's own. They're only a rough guide to a shift, since a hole makes its atom's basin swell, and the border between two atoms of one element moves easily. So a species' gain of Bader electrons overstates what the hole draws from the slab, most of all where its atom is bonded to the surface. A bond here is a distance within about 0.4 Å of the sum of two covalent radii. For H that is 0.3 Å, so a line's fragment may be named without an H that bridges to the surface.", "scale": "The calculation gives only differences, so each functional is made to match one measured line of each element, which no shift depends on: Al 2p3/2 at 72.7 eV from the Fermi level in aluminium (as given by Preobrajenski et al., 2021), with HSE06 made to match r²SCAN on AlCl3 gas instead; C 1s at 290.84 eV in CH4 gas (as given by Wang and Chong, 2025); Ga 2p3/2 at 1116.4 eV from the Fermi level in gallium (as given by the X-Ray Data Booklet), with HSE06 made to match r²SCAN on GaMe3 gas instead; N 1s at 405.52 eV in NH3 gas (as given by Jana and Herbert, 2023). ", "known_errors": "Our lab check was on OH, water and small molecules on oxides, half of them on TiO₂. r²SCAN missed 14 measured shifts between two lines of one element in one sample by 0.30 eV on average, or 11% of their mean size (HSE06 by 0.31 eV and PBEsol by 0.29 eV), and by 1.1 at most, and had the right sign in 14 of the 14 of 0.2 eV or more. It missed 4 distances between lines of unlike elements by 0.34 eV on average, or 0.16% (HSE06 by 0.26 eV and PBEsol by 0.53 eV), and by 0.5 at most. That met our own marks. It had no case like this one, with such a species on this sort of substrate, so these values' errors may be larger. The scale of Al and Ga is set in a metallic crystal, and carries over to other materials less well. On such scales r²SCAN's binding energies of gases were off from measurements by -0.1 to +0.1 eV for Sn, -1.2 to -0.3 eV for Ti, -1.1 to -0.3 eV for Cr, +0.3 to +0.4 eV for Fe and +0.2 to +0.9 eV for Co (at most 0.3%), and no other element was tested. A distance between such a line and another element's has that error too, and shifts between like compounds should be surer. On the molecules by which we chose the PAW files, r²SCAN's shifts differed on average from those of all-electron PySCF, whose whole core relaxes, by 0.15 eV for Al (6%; 6 molecules; 0.09 eV in the final-state part alone), 0.05 eV for C (1%; 10 molecules; 0.03 eV in the final-state part alone), 0.04 eV for Ga (2%; 4 molecules; 0.29 eV in the final-state part alone) and 0.04 eV for N (1%; 8 molecules; 0.02 eV in the final-state part alone). In tests on a few insulators and semiconductors, a line moved by 0.03 eV on average and 0.16 at most with the holes twice as far apart, at the same coverage (21 holes, in PBEsol); by 0.03 eV on average and 0.10 at most with a thicker slab (9 holes, in PBEsol); by 0.01 eV on average and 0.08 at most with a finer k-mesh (15 holes, in PBEsol); by 0.03 eV on average and 0.13 at most with a cutoff of 600 eV and exact projectors (9 holes, in r²SCAN). Between our thin slabs of one compound, the distance of the substrate's own lines from each other varies by up to about 0.4 eV (0.7 in SrTiO₃). No shift of a surface species from a free molecule was checked against measurements, and such a one also has the error of the face's vacuum level. The lines are for this coverage, and include the field of the species in the other cells. In three PBEsol tests outside metals, a quarter of the coverage moved a line by 0.14 to 0.37 eV, or 14 to 27% of the species' change to the vacuum level. A line also depends on its structure: bonds 0.02 Å shorter moved one molecule's Hf 4f by 0.22 eV.", "substrate": {"about": "Its own lines are of a hole on one atom near the clean slab's middle, which is only 5 Å under its outermost atoms, moved by their initial-state shifts to the mean of that element's atoms there.", "binding_energy_eV": {"Ga 2p3/2": {"r²SCAN": 1121.56, "HSE06": 1121.52, "PBEsol": 1121.49}, "N 1s": {"r²SCAN": 401.79, "HSE06": 401.79, "PBEsol": 402.08}}, "electronic_permittivity_in_the_slab's_middle_in_r²SCAN": 5.9, "change_of_the_vacuum_level_from_the_clean_face's_in_r²SCAN_eV": -0.54}, "lines": [{"line": "Al 2p3/2", "atom": "Al1", "which_is": "Al in C2H5Al, bonded to C, and to 2 N and Ga of the surface", "atoms_like_it_with_itself": 1, "bond_lengths_ang": {"C": [1.95], "surface N": [1.88, 1.88], "surface Ga": [2.45]}, "height_over_the_clean_face's_outermost_heavy_atom_ang": 1.3, "binding_energy_eV": {"r²SCAN": 79.12, "HSE06": 79.07, "PBEsol": 79.01}, "shifts": [{"from": "free AlEt3's Al bonded to 3 C", "eV": {"r²SCAN": 0.22, "HSE06": 0.2, "PBEsol": 0.13}, "initial-state_part_in_r²SCAN_eV": 1.9, "final-state_part_in_r²SCAN_eV": -1.68}], "in_r²SCAN": {"bader_charge_without_and_with_the_hole_e": [2.29, 2.31], "species'_gain_of_bader_electrons_with_the_hole": 0.5, "correction_for_the_hole's_images_already_included_eV": 3.38}}, {"line": "C 1s", "atom": "C2", "which_is": "C in C2H5, bonded to 2 H and C, and to Ga of the surface", "atoms_like_it_with_itself": 2, "bond_lengths_ang": {"H": [1.09, 1.1], "C": [1.53], "surface Ga": [1.99]}, "height_over_the_clean_face's_outermost_heavy_atom_ang": 2.1, "binding_energy_eV": {"r²SCAN": 288.61, "HSE06": 288.56, "PBEsol": 288.74}, "shifts": [{"from": "free AlEt3's C bonded to 2 H, C and Al", "eV": {"r²SCAN": -0.75, "HSE06": -0.83, "PBEsol": -0.73}, "initial-state_part_in_r²SCAN_eV": 0.9, "final-state_part_in_r²SCAN_eV": -1.65}], "in_r²SCAN": {"bader_charge_without_and_with_the_hole_e": [-0.35, -1.16], "species'_gain_of_bader_electrons_with_the_hole": 0.38, "range_of_the_like_atoms'_initial-state_shifts_from_this_one_eV": [0.0, 0.12], "correction_for_the_hole's_images_already_included_eV": 3.5}}, {"line": "C 1s", "atom": "C3", "which_is": "C in C2H5Al, bonded to 2 H, C and Al", "atoms_like_it_with_itself": 1, "bond_lengths_ang": {"H": [1.09, 1.09], "C": [1.54], "Al": [1.95]}, "height_over_the_clean_face's_outermost_heavy_atom_ang": 3.0, "binding_energy_eV": {"r²SCAN": 289.27, "HSE06": 289.29, "PBEsol": 289.37}, "shifts": [{"from": "free AlEt3's C bonded to 2 H, C and Al", "eV": {"r²SCAN": -0.09, "HSE06": -0.11, "PBEsol": -0.11}, "initial-state_part_in_r²SCAN_eV": 1.19, "final-state_part_in_r²SCAN_eV": -1.28}], "in_r²SCAN": {"bader_charge_without_and_with_the_hole_e": [-0.66, -1.35], "species'_gain_of_bader_electrons_with_the_hole": 0.21, "correction_for_the_hole's_images_already_included_eV": 3.71}}, {"line": "C 1s", "atom": "C4", "which_is": "C in C2H5, bonded to 3 H and C", "atoms_like_it_with_itself": 1, "bond_lengths_ang": {"H": [1.09, 1.09, 1.09], "C": [1.53]}, "height_over_the_clean_face's_outermost_heavy_atom_ang": 2.7, "binding_energy_eV": {"r²SCAN": 289.26, "HSE06": 289.2, "PBEsol": 289.29}, "shifts": [{"from": "free AlEt3's C bonded to 3 H and C", "eV": {"r²SCAN": -1.08, "HSE06": -1.15, "PBEsol": -1.07}, "initial-state_part_in_r²SCAN_eV": 0.28, "final-state_part_in_r²SCAN_eV": -1.36}], "in_r²SCAN": {"bader_charge_without_and_with_the_hole_e": [0.01, -1.12], "species'_gain_of_bader_electrons_with_the_hole": 0.22, "correction_for_the_hole's_images_already_included_eV": 3.66}}, {"line": "C 1s", "atom": "C5", "which_is": "C in C2H5, bonded to 3 H and C", "atoms_like_it_with_itself": 1, "bond_lengths_ang": {"H": [1.09, 1.1, 1.1], "C": [1.53]}, "height_over_the_clean_face's_outermost_heavy_atom_ang": 2.4, "binding_energy_eV": {"r²SCAN": 289.49, "HSE06": 289.45, "PBEsol": 289.5}, "shifts": [{"from": "free AlEt3's C bonded to 3 H and C", "eV": {"r²SCAN": -0.85, "HSE06": -0.9, "PBEsol": -0.87}, "initial-state_part_in_r²SCAN_eV": 0.69, "final-state_part_in_r²SCAN_eV": -1.54}], "in_r²SCAN": {"bader_charge_without_and_with_the_hole_e": [-0.03, -1.11], "species'_gain_of_bader_electrons_with_the_hole": 0.21, "correction_for_the_hole's_images_already_included_eV": 3.58}}, {"line": "C 1s", "atom": "C6", "which_is": "C in C2H5Al, bonded to 3 H and C", "atoms_like_it_with_itself": 1, "bond_lengths_ang": {"H": [1.09, 1.1, 1.1], "C": [1.54]}, "height_over_the_clean_face's_outermost_heavy_atom_ang": 2.8, "binding_energy_eV": {"r²SCAN": 290.14, "HSE06": 290.16, "PBEsol": 290.12}, "shifts": [{"from": "free AlEt3's C bonded to 3 H and C", "eV": {"r²SCAN": -0.2, "HSE06": -0.2, "PBEsol": -0.25}, "initial-state_part_in_r²SCAN_eV": 1.29, "final-state_part_in_r²SCAN_eV": -1.49}], "in_r²SCAN": {"bader_charge_without_and_with_the_hole_e": [-0.01, -1.09], "species'_gain_of_bader_electrons_with_the_hole": 0.15, "correction_for_the_hole's_images_already_included_eV": 3.66}}, {"line": "Ga 2p3/2", "atom": "Ga7", "which_is": "surface Ga bonded to 4 N, and to Al of the species", "atoms_like_it_with_itself": 1, "bond_lengths_ang": {"N": [1.86, 1.95, 1.95, 1.96], "species Al": [2.45]}, "height_over_the_clean_face's_outermost_heavy_atom_ang": -1.1, "binding_energy_eV": {"r²SCAN": 1121.77, "HSE06": 1121.73, "PBEsol": 1121.68}, "shifts": [{"from": "the substrate's own line", "eV": {"r²SCAN": 0.21, "HSE06": 0.21, "PBEsol": 0.19}, "initial-state_part_in_r²SCAN_eV": 0.25, "final-state_part_in_r²SCAN_eV": -0.04}], "in_r²SCAN": {"bader_charge_without_and_with_the_hole_e": [1.55, 1.87], "correction_for_the_hole's_images_already_included_eV": 3.19}}, {"line": "N 1s", "atom": "N8", "which_is": "surface N bonded to 3 Ga, and to Al of the species", "atoms_like_it_with_itself": 2, "bond_lengths_ang": {"Ga": [1.95, 1.96, 2.04], "species Al": [1.88]}, "height_over_the_clean_face's_outermost_heavy_atom_ang": 0.1, "binding_energy_eV": {"r²SCAN": 401.59, "HSE06": 401.61, "PBEsol": 401.84}, "shifts": [{"from": "the substrate's own line", "eV": {"r²SCAN": -0.2, "HSE06": -0.18, "PBEsol": -0.24}, "initial-state_part_in_r²SCAN_eV": -0.35, "final-state_part_in_r²SCAN_eV": 0.15}], "in_r²SCAN": {"bader_charge_without_and_with_the_hole_e": [-1.83, -1.47], "range_of_the_like_atoms'_initial-state_shifts_from_this_one_eV": [0.0, 0.09], "correction_for_the_hole's_images_already_included_eV": 3.26}}, {"line": "Ga 2p3/2", "atom": "Ga9", "which_is": "surface Ga bonded to 3 N, and to C of the species", "atoms_like_it_with_itself": 2, "bond_lengths_ang": {"N": [1.96, 1.97, 2.03], "species C": [1.99]}, "height_over_the_clean_face's_outermost_heavy_atom_ang": 0.1, "binding_energy_eV": {"r²SCAN": 1121.54, "HSE06": 1121.49, "PBEsol": 1121.46}, "shifts": [{"from": "the substrate's own line", "eV": {"r²SCAN": -0.02, "HSE06": -0.02, "PBEsol": -0.03}, "initial-state_part_in_r²SCAN_eV": -0.06, "final-state_part_in_r²SCAN_eV": 0.04}], "in_r²SCAN": {"bader_charge_without_and_with_the_hole_e": [1.48, 1.76], "correction_for_the_hole's_images_already_included_eV": 3.28}}], "agreement_of_the_functionals": {"shifts_whose_sign_they_agree_on": 7, "shifts_whose_sign_they_disagree_on": 0, "other_shifts_within_0.1_eV_of_zero_in_one_or_more": 2, "their_mean_span": "0.05 eV, or 13% of the shifts' mean size"}, "clean_face's_top_atoms'_binding_energies_in_r²SCAN_eV": ["N bonded to 3 Ga, 0.0 Å deep: 400.98", "Ga bonded to 3 N, 0.3 Å deep: 1122.21", "Ga bonded to 4 N, 0.8 Å deep: 1121.22", "N bonded to 4 Ga, 0.9 Å deep: 402.21"], "structure": {"about": "In Å, with z along the outward normal. The atoms with lines are numbered, and the rest of the species and the slab's nearest atoms follow.", "cell_ang": [[10.845, 0.0, 0.0], [-4.937, 9.095, 0.0], [0.0, 0.0, 23.0]], "atoms": ["Al1 0.00 0.00 0.00", "C2 2.87 -1.53 0.77", "C3 -0.55 0.77 1.70", "C4 0.06 -4.31 1.44", "C5 4.26 -1.00 1.14", "C6 -1.82 1.63 1.51", "Ga7 -0.17 0.34 -2.42", "N8 -1.14 -0.85 -1.23", "Ga9 2.46 -1.21 -1.15", "H 5.05 -1.52 0.59", "H 4.34 0.08 0.95", "H 4.48 -1.14 2.21", "H 2.13 -1.05 1.42", "H 2.81 -2.61 0.97", "H -2.62 1.05 1.02", "H -2.23 1.99 2.45", "H -1.63 2.52 0.90", "H 0.25 1.38 2.14", "H -0.76 -0.03 2.42", "C -0.36 -2.98 0.82", "H -0.52 -5.14 1.02", "H 1.11 -4.54 1.23", "H -0.09 -4.31 2.52", "H 0.21 -2.17 1.31", "H -1.41 -2.75 1.06", "N 0.15 -0.24 -4.15", "N 1.35 0.49 -1.21", "N -1.10 2.05 -2.22", "Ga -2.90 -1.17 -2.02", "N 1.35 -2.47 -2.16", "N 4.13 -0.97 -2.16", "Ga -0.31 -2.71 -1.15", "Ga 5.16 0.47 -1.52", "N -4.03 -2.48 -1.26", "N -3.75 3.58 -1.32", "Ga -2.89 2.02 -1.57", "Ga 0.16 6.44 -2.07", "N -0.95 5.10 -1.30", "N 4.29 2.04 -1.26", "Ga -1.60 -0.42 -4.94", "Ga 1.24 1.12 -4.95", "Ga 1.08 -1.96 -4.01", "Ga -0.10 3.54 -1.59", "Ga -2.66 4.93 -2.10", "Ga -1.44 2.67 -4.10", "Ga 2.58 1.80 -2.02", "Ga -5.47 3.37 -2.08", "N -3.88 0.52 -2.14", "N -2.64 -1.70 -3.96"]}, "run_times": ["the ground state of a slab in VASP, in PBEsol and then r²SCAN and then HSE06, with its answer to a field (118 atoms): 1,291 s on 16 vCPUs (Intel Xeon).", "a core hole of a slab in VASP, in PBEsol and then r²SCAN and then HSE06, 9 runs (118 atoms): 926 to 1,452 s each on 16 vCPUs (AMD EPYC, Intel Xeon)."]}